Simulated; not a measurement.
{"formula": "Y4AgIn3", "space_group": "P4/mmm", "property": "magnetic ground state among collinear orders", "method": {"name": "r²SCAN", "program": "dft", "known_error": "On metals with no moment on V to Ni or in an f shell in our tests, it told rightly whether a magnet has a net moment or is an antiferromagnet in 4 of 7, gave moments to 7 of 18 that have no magnetic order, and made weak magnets' moments several times too large. Its competing phases and elements may have used any of our builds. Put on one zero, their energies agreed within 0.13 meV per atom in nine of ten, but about one magnetic run in fifty ended in another state."}, "values": {"magnetic_order": "none", "kind_of_order_is_decided_in_this_method": true, "net_moment_μB_per_formula_unit": 0.0}, "structure": {"cell": {"a": 3.604, "c": 15.924}, "sites": [["Y", "2g", 0, 0, 0.1139], ["Y", "2g", 0, 0, 0.3704], ["Ag", "1c", 0.5, 0.5, 0], ["In", "1d", 0.5, 0.5, 0.5], ["In", "2h", 0.5, 0.5, 0.2407]], "relaxed_in": "r²SCAN", "starting_structure": "a calculated one from the Alexandria database"}, "ground_state": {"method": "r²SCAN", "program": "dft", "energy_above_hull_meV_per_atom": 20}, "notes_on_the_results": {"notes": ["No lower state came from starting with parallel or opposed spins. The first, coarse run had moments, which died in the relaxation."]}}